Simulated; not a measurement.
{"series": "On chlorides, heavier halides and chlorinated surfaces, a metal atom takes 1 OiPr in exchange for the surface's halide", "what_changes": "the surface", "about": "These values are gathered from the members' own records, and the series may have further members that aren't given here. A pair of members is compared in the methods that have both. The methods disagree on it if two put it in opposite orders, each by more than any stated margin, and it's otherwise too close to tell if one is within that margin. Signs are counted likewise. A percentage is null where the mean size is within the margin. Agreement between methods doesn't show that they're right.", "quantities": [{"quantity": "the energy to take up the last ligand from its acid, in eV"}, {"quantity": "the energy for the atom to leave with its ligands, in eV"}, {"quantity": "the energy of the whole removal from this site, in eV"}, {"quantity": "the energy of the whole removal from the bulk crystal, in eV", "methods_and_checks": ["A model of a step in thermal atomic layer etching. Materials and reagents are varied systematically, so this pair needn't be a known or workable etch. Each value is the energy of its equation's right side less the left, so a large positive one is a very unfavourable step. What isn't in square brackets is a gas. Each gas is the one written molecule, though some would condense or form dimers, as those of Al and Ga do strongly. Plane-wave PAW DFT, with no zero-point terms. Learned potentials proposed the structures, r²SCAN+rVV10 converged them, and any other method is a single point on those. RPBE has no dispersion term, so can put a state that dispersion binds, as it does a large adsorbed molecule, far too high. This sort missed our check against the temperatures at which chlorosilanes and TiCl₄ begin to etch fluoride powders, which tests only an order. Over 17 cases, the energy of an atom's whole removal from one flat face in r²SCAN+rVV10 put 28 of 38 like pairs (74%) in the measured order, where the mark was 75% and chance gives 50%. Those cases rest on seven slabs, and no other ligand or sort of surface was tested. With two or more ligands on the atom, one search alone can miss a far lower form. "], "members": [{"member": "CuCl(110)", "note": "[Cu's share of the crystal] + iPrOH → Cu(OiPr) + HCl. It doesn't depend on the face. Its own record lists a doubt.", "r²SCAN+rVV10": 3.91, "HSE06-D3(BJ)": 3.99, "rev-vdW-DF2": 3.36, "RPBE": 2.58, "ωB97M-V": 3.77}, {"member": "CuCl₂(001)", "note": "[Cu's share of the crystal] + iPrOH → CuCl(OiPr) + HCl. It doesn't depend on the face.", "r²SCAN+rVV10": 2.49, "HSE06-D3(BJ)": 2.72, "rev-vdW-DF2": 2.01, "RPBE": 1.07}, {"member": "LaCl₃(10-10)", "note": "[La's share of the crystal] + iPrOH → LaCl₂(OiPr) + HCl. It doesn't depend on the face.", "r²SCAN+rVV10": 3.91, "HSE06-D3(BJ)": 4.07, "rev-vdW-DF2": 3.51, "RPBE": 1.91, "ωB97M-V": 4.19}, {"member": "MgCl₂(10-14)", "note": "[Mg's share of the crystal] + iPrOH → MgCl(OiPr) + HCl. It doesn't depend on the face.", "r²SCAN+rVV10": 3.55, "HSE06-D3(BJ)": 3.65, "rev-vdW-DF2": 3.19, "RPBE": 2.39, "ωB97M-V": 3.54}, {"member": "MnCl₂(10-14)", "note": "[Mn's share of the crystal] + iPrOH → MnCl(OiPr) + HCl. It doesn't depend on the face.", "r²SCAN+rVV10": 3.1, "HSE06-D3(BJ)": 3.28, "rev-vdW-DF2": 2.58, "RPBE": 1.66, "ωB97M-V": 3.35}, {"member": "NiCl₂(10-14)", "note": "[Ni's share of the crystal] + iPrOH → NiCl(OiPr) + HCl. It doesn't depend on the face.", "r²SCAN+rVV10": 3.18, "HSE06-D3(BJ)": 3.23, "rev-vdW-DF2": 2.43, "RPBE": 1.4, "ωB97M-V": 3.31}], "agreement": {"margin": 0.03, "all methods but RPBE": {"on_each_member's_sign": {"agree": 6, "disagree": 0}, "on_each_pair's_order": {"agree": 13, "disagree": 1, "too_close_to_tell": 1}}, "all methods": {"on_each_member's_sign": {"agree": 6, "disagree": 0}, "on_each_pair's_order": {"agree": 12, "disagree": 3}}, "HSE06-D3(BJ) against r²SCAN+rVV10": {"on_each_member's_sign": {"agree": 6, "disagree": 0}, "on_each_pair's_order": {"agree": 13, "disagree": 1, "too_close_to_tell": 1}, "mean_difference": 0.133, "mean_absolute_difference_as_percent_of_the_mean_size": 4.0, "mean_absolute_difference_in_changes_between_members_as_percent_of_their_mean_size": 12.7}, "rev-vdW-DF2 against r²SCAN+rVV10": {"on_each_member's_sign": {"agree": 6, "disagree": 0}, "on_each_pair's_order": {"agree": 13, "disagree": 1, "too_close_to_tell": 1}, "mean_difference": -0.51, "mean_absolute_difference_as_percent_of_the_mean_size": 15.2, "mean_absolute_difference_in_changes_between_members_as_percent_of_their_mean_size": 24.6}, "ωB97M-V against r²SCAN+rVV10": {"on_each_member's_sign": {"agree": 5, "disagree": 0}, "on_each_pair's_order": {"agree": 8, "disagree": 1, "too_close_to_tell": 1}, "mean_difference": 0.102, "mean_absolute_difference_as_percent_of_the_mean_size": 4.6, "mean_absolute_difference_in_changes_between_members_as_percent_of_their_mean_size": 46.8}, "RPBE against r²SCAN+rVV10": {"on_each_member's_sign": {"agree": 6, "disagree": 0}, "on_each_pair's_order": {"agree": 12, "disagree": 2, "too_close_to_tell": 1}, "mean_difference": -1.52, "mean_absolute_difference_as_percent_of_the_mean_size": 45.3, "mean_absolute_difference_in_changes_between_members_as_percent_of_their_mean_size": 56.3}}}]}